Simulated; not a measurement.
{"film": "amorphous InGaZnO₄ (cooled at 270 K/ps)", "defect": "one added H", "method": "Plane-wave PAW DFT in VASP 6.6.1, with the potentials In_d, Ga_d_GW, Zn, O and H, at 450 eV, in a periodic amorphous cell of about 72 metal atoms, made self-consistent at the one k-point (¼, ¼, ¼). Each run begins with a rough one in PBEsol, which in a charged cell gives a BRMIX warning, as it starts from neutral atoms. Every run is a single point at a structure that r²SCAN relaxed in our DFT code, in a cell that a learned potential had quenched. A defect's structure is a minimum from a search about one site. It needn't be the lowest there, nor its charge the stable one. The cell has one defect for about 100 O, and a uniform background cancels any charge. Its O are matched to the perfect film's by the least movement, which also names any vacant site, and a distance from the defect is from the nearest of that site and its H. r²SCAN and LAK are meta-GGAs, and HSE06 is a screened hybrid. A shift is a core electron's binding energy, as XPS sees it, less its element's mean in the perfect cell. An initial-state shift has no hole, and is that of the depth of r²SCAN's 1s level, for the metals too. A shift with the hole comes from the cost in total energy of taking an electron from one atom's O 1s, In 3d, Ga 2p or Zn 2p shell and out of the cell, while the valence electrons relax, without spin, and the atoms and the other core electrons are held. That cost less the 1s level's depth is set against its mean over eight O, or two atoms of that metal, drawn at random from the perfect cell, and the difference is added to the initial-state shift. A defect's cell is aligned with the perfect one on the levels of the half of the atoms that lie furthest from the defect. The atoms described are any hydroxyl's O, the nearest metal to any H on metal and, where electrons are trapped, the nearby metal or pair of metals whose spheres gain most s electrons in r²SCAN. Beside an H, those must also match the metals that hold the electrons in our DFT code. If that leaves no O or no metal, the most changed one is added, which is that within 4 Å whose 1s level the defect moves most, up or down. In, Ga and Zn count as bonded to O within 2.65, 2.35 and 2.5 Å, and to H within 2.45, 2.2 and 2.25, and H to O within 1.3.", "film's_making": "The film is modelled by 8 cubic, periodic and stoichiometric cells of 168 atoms, with no surface and no hydrogen of their own. A learned potential cooled each from a melt, at 270 K/ps from 1,900 to 700 K, at no pressure. r²SCAN relaxed the cells to zero pressure, though a cube keeps a shear stress of about 1 GPa, and aged them: it put a vacancy (neutral, and +2) or a proton at each O, or a hydride beside each metal atom, relaxed, undid that and relaxed again, and kept any form that was over 0.04 eV lower with no O–O or metal–metal bond. A wider search can still find lower ones. A sputtered or ALD film isn't made so, and its structure may differ.", "known_errors": "An initial-state shift can have the wrong sign beside a defect: in our first 450 or so defects, r²SCAN's hole added 0.4 to 1.0 eV at a hydroxyl, and took 0.3 to 1.0 eV from a metal with trapped electrons, 0.2 ± 0.1 from a hydride's metal and 0.1 ± 0.2 from an O beside a vacancy. Beside a charged defect that was alone, with no free carriers, the shifts would be roughly 0.2 eV higher for each positive charge and lower for each negative one, which can be 100% of them, and that isn't added. The few drawn atoms leave the zero of the shifts with a hole unsure by about 0.04 eV, or 8% of a shift of 0.5 eV. In five defects' cells, a cutoff of 600 eV or four k-points moved r²SCAN's shifts by at most 0.01 eV, or 2% of their mean size. Between gases, such shifts were within about 5% of those of PySCF with all electrons, though each metal had only two or three gases. No larger cell was tried, and no second code has repeated a film.", "lab_check": "Against hydroxyls' measured O 1s shifts in eight crystalline hydroxides and oxyhydroxides, r²SCAN's were 14% (0.16 eV) off on average, mostly too small, which passes our bar of 25%. LAK's and HSE06's were 12% off. In amorphous InGaZnO₄, ZnGa₂O₄ and ZnAl₂O₄, seven separations of O 1s from a metal's line, less the same in that metal's own oxide, were 92% (0.23 eV) off in r²SCAN, which misses that bar, though the sources themselves scatter by 0.1 to 0.3 eV. The shifts of metal–metal bonds in GaSe and InSe had the right sign and were 33% too small, but are too few for a test. No shift at a vacancy or a hydride was checked.", "series": "XPS shifts: added H atoms in amorphous InGaZnO₄ (cooled at 270 K/ps)", "cell": {"name": "cell 8, site 81", "atoms_with_no_defect": "In24 Ga24 Zn24 O96", "side_Å": 12.96, "film's_density_g/cm³": 5.75}, "charge": "+1", "hydrogen_is": "a hydroxyl", "atoms_within_4_Å_of_the_defect_or_described_below,_by_their_numbers_in_this_cell,_xyz_in_Å": "H 168: 0.00 0.00 0.00; O 128: -0.75 -0.47 0.38; O 94: 1.93 -1.21 -0.23; Ga 36: 0.65 2.06 -0.92; O 102: -1.10 2.06 -0.35; In 11: 0.42 -2.09 1.22; Ga 34: -2.12 0.98 0.88; O 106: 1.94 1.55 0.32; O 166: 0.97 0.76 -2.30; Zn 62: -1.96 -1.24 -1.21; Ga 31: 1.43 -1.08 -1.98; O 151: -0.32 -1.50 -2.39; O 81: 1.69 -0.53 2.35; Ga 33: 2.89 -0.05 0.91; O 134: -3.41 0.22 -0.25; O 126: -0.19 -3.51 -0.20; O 124: -2.69 -0.14 2.29; Zn 50: -0.76 0.34 -3.45; O 92: -0.91 -2.54 2.74; O 109: -2.93 -2.50 -0.03; O 138: -2.67 -0.37 -2.90", "atoms": [{"line": "O 1s of atom 128", "is": "a hydroxyl's O", "neighbours_(and_how_many_O_each_metal_has)": "Ga at 2.06 Å (5 O), Zn at 2.14 Å (5 O), In at 2.17 Å (6 O); H at 0.964 Å", "from_the_defect_Å": 0.96, "in_the_perfect_film": "Ga at 1.92 Å (5 O), Zn at 1.98 Å (5 O), In at 2.08 Å (6 O)", "moved_from_there_Å": 0.19, "initial-state_shift_in_r²SCAN_eV": 1.12, "of_which_the_change_from_the_perfect_film_eV": 1.87, "shift_with_the_hole_eV": {"r²SCAN": 1.99, "LAK": 2.12, "HSE06": 1.98}}, {"line": "Ga 2p of atom 34", "is": "the most changed metal within 4 Å", "neighbours": "O at 1.88, 1.89, 1.93, 1.93 and 2.06 Å; nearest metal Zn at 2.96 Å", "from_the_defect_Å": 2.49, "in_the_perfect_film": "O at 1.90, 1.92, 1.92, 1.94 and 2.00 Å; nearest metal Zn at 2.91 Å", "moved_from_there_Å": 0.12, "initial-state_shift_in_r²SCAN_eV": 0.04, "of_which_the_change_from_the_perfect_film_eV": 0.47, "shift_with_the_hole_eV": {"r²SCAN": 0.02, "LAK": 0.04, "HSE06": 0.04}}], "other_atoms_within_4_Å": {"columns": "the atom (and its neighbours), its distance from the defect in Å, its initial-state shift in r²SCAN, and the change in that from the perfect film, in eV", "rows": ["O 94 (InGa2) 2.29 0.32 0.16", "Ga 36 (4 O) 2.34 0.31 0.24", "O 102 (Ga2Zn) 2.36 -0.05 0.34", "In 11 (6 O) 2.46 0.00 0.32", "O 106 (InGa2) 2.51 0.39 0.12", "O 166 (Ga2Zn2) 2.61 0.95 0.14", "Zn 62 (5 O) 2.62 0.22 0.39", "Ga 31 (4 O) 2.67 0.65 0.16", "O 151 (GaZn3) 2.84 0.20 0.20", "O 81 (In3Ga) 2.95 0.54 0.09", "Ga 33 (4 O) 3.03 0.75 0.14", "O 134 (InGa2Zn) 3.43 -0.06 0.29", "O 126 (InGa2) 3.53 0.08 0.16", "O 124 (In2Ga) 3.53 -0.48 0.20", "Zn 50 (5 O) 3.55 0.28 0.09", "O 92 (In3) 3.84 -0.11 0.16", "O 109 (InGaZn) 3.85 0.23 0.19", "O 138 (InGaZn2) 3.96 0.02 0.07"]}, "initial-state_shifts_in_r²SCAN_of_the_cell's_95_O_other_than_a_hydroxyl's": {"mean_change_from_the_perfect_film_of_the_12_within_4_Å_eV": 0.18, "greatest_eV": {"here": 0.98, "at_the_same_sites_in_the_perfect_film": 0.92}, "number_over_+0.8_eV": {"here": 5, "at_the_same_sites_in_the_perfect_film": 5}}, "rough_addition_to_the_shifts_beside_the_defect_if_it_were_alone,_with_no_background_or_free_carriers,_as_a_point_charge_in_the_film's_calculated_static_permittivity_eV": 0.21, "mean_seconds_for_one_hole_on_16_vCPUs,_with_the_last_two_starting_from_r²SCAN's_orbitals": {"the start in PBEsol": 233, "r²SCAN": 417, "LAK": 450, "HSE06": 2376}, "run_times": ["r²SCAN ground state, with core levels and field gradients, in VASP, 2 runs (168 to 169 atoms): 765 to 797 s each on 16 vCPUs (AMD EPYC, Intel Xeon).", "single points with a core hole in r²SCAN, then LAK, then HSE06, in VASP, 2 runs (169 atoms): 2,921 to 4,034 s each on 16 vCPUs (Intel Xeon).", "LAK ground state, with core levels and field gradients, in VASP (169 atoms): 927 s on 16 vCPUs (Intel Xeon).", "HSE06 ground state, with core levels and field gradients, in VASP (169 atoms): 3,532 s on 16 vCPUs (Intel Xeon)."]}